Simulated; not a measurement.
{"formula": "Y6O", "space_group": "Pnma", "property": "magnetic ground state among collinear orders", "method": {"name": "r²SCAN", "program": "dft", "known_error": "On metals with no moment on V to Ni or in an f shell in our tests, it told rightly whether a magnet has a net moment or is an antiferromagnet in 4 of 7, gave moments to 7 of 18 that have no magnetic order, and made weak magnets' moments several times too large. Its competing phases and elements may have used any of our builds. Put on one zero, their energies agreed within 0.13 meV per atom in nine of ten, but about one magnetic run in fifty ended in another state."}, "notes": ["The moments are spins alone, and a site's is that within a sphere whose radius is about 0.4 of its atom's shortest bond.", "A label such as Y1 counts that element's sites, in the structure's order."], "caution": "Some of these results are doubtful; see the notes after them.", "structure": {"cell": {"a": 11.66, "b": 10.769, "c": 6.221}, "sites": [["Y", "4c", 0.0024, 0.25, 0.2279], ["Y", "4c", 0.2599, 0.25, 0.907], ["Y", "8d", -0.0001, 0.5916, 0.2517], ["Y", "8d", 0.2411, 0.5881, 0.9234], ["O", "4c", 0.3755, 0.25, 0.5873]], "relaxed_in": "r²SCAN", "starting_structure": "a calculated one from the Alexandria database"}, "values": {"magnetic_order": "antiferromagnetic", "kind_of_order_is_decided_in_this_method": true, "net_moment_μB_per_formula_unit": 0.0, "site_moments_μB": {"Y1": [0.06, -0.06], "Y2": [0.15, -0.15], "Y4": [0.16, -0.16]}, "list_of_orders": [{"order": "the ground state's order (spins opposed in all of the Y4–Y4 pairs at 5.98 Å and all of the Y2–Y2 pairs at 6.16 Å)", "energy_meV_per_magnetic_atom": -19.6}, {"order": "spins opposed in half of the Y4–Y4 pairs at 5.98 Å and half of the Y2–Y2 pairs at 6.16 Å (0.2 μB on only half of the Y)", "energy_meV_per_magnetic_atom": -11.4}, {"order": "spins opposed in all of the Y4–Y4 pairs at 5.98 Å (0.2 μB on only 1/3 of the Y)", "energy_meV_per_magnetic_atom": -0.9}, {"order": "parallel spins (0.1 μB on Y)", "energy_meV_per_magnetic_atom": 0}]}, "ground_state": {"method": "r²SCAN", "program": "dft", "energy_above_hull_meV_per_atom": 67}, "notes_on_the_results": {"notes": ["By their coarse meshes of k-points, the list's energies can be several meV off.", "Spins are parallel out to 3.65 Å, and opposed in all of the Y4–Y4 pairs at 6.01 Å and in all of the Y2–Y2 pairs at 6.15 Å. The spins form alternating (100) layers, 5.8 Å apart. Only some starts reach its moments, and DFT often gives such a metal moments that the real one lacks, so this one's may not be real.", "This is the lowest state found from 18 collinear starts. The list's distances and energies, per magnetic atom, are from rougher runs with fewer k-points, on the structure relaxed from parallel spins. With the two compared states relaxed and with the full k-points, this state lies 21 meV per magnetic atom below parallel spins. The list leaves out the state without moments, which lies at +45. The atoms that count as magnetic here are half of the Y."]}}